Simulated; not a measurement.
{"formula": "CsPbCrCl6", "space_group": "P312", "property": "altermagnetism and spin splitting", "method": {"name": "r²SCAN+U+rVV10 (U = 1 eV on Cr)", "program": "dft", "known_error": "Its classing of a given order agreed with a second analysis for all 137 antiferromagnets in our tests, so it is as sure as the calculated order and structure."}, "notes": ["These values belong to the calculated collinear order, which may well not be the real one, and another order would have others.", "The values leave out spin–orbit coupling.", "The remaining notes are on the crystal's structure and ground state.", "In our tests on five chlorides and bromides, the gap in r²SCAN with a U was up to 1.5 eV too narrow.", "r²SCAN+U+rVV10 can choose the wrong magnetic order, or give one to a crystal that really has none."], "values": {"is_altermagnet": false, "largest_spin_moment_within_a_sphere_μB": 2.74}, "structure": {"cell": {"a": 6.936, "c": 7.329}, "sites": [["Cs", "1a", 0, 0, 0], ["Pb", "1d", "1/3", "2/3", 0.5], ["Cr", "1f", "2/3", "1/3", 0.5], ["Cl", "6l", 0.3938, 0.0552, 0.6909]], "relaxed_in": "r²SCAN+U+rVV10 (U = 1 eV on Cr)", "starting_structure": "a calculated one from the Alexandria database"}, "ground_state": {"method": "r²SCAN+U+rVV10", "program": "dft", "energy_above_hull_meV_per_atom": 86, "magnetic_order": "antiferromagnetic"}, "notes_on_the_results": {"notes": ["In the calculated order, spins are opposed in 2/3 of the Cr–Cr pairs at 6.94 Å and in all at 7.33 Å. The real crystal's pattern can be another.", "It isn't an altermagnet, since a translation takes one spin's atoms to the other's, which makes the two spins' bands the same at every k-point. None of the orders that were searched is one."]}}